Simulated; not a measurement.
{"formula": "Ce2Co7B3", "space_group": "P6/mmm", "property": "magnetic moments under pressure", "method": {"name": "r²SCAN, from cells of slightly less and more volume with the shape and atoms relaxed, at 0 K", "program": "dft", "known_error": "In our tests of r²SCAN on three strongly magnetic metals, the net moment's fall with pressure was within 12% of the measured one in two of them, but three times too small in YFe₂, and in 29 crystals whose d ln m/d ln V was 1 or more, another meta-GGA found no magnetic order in half, and typically differed by a factor of two in the rest."}, "notes": ["The remaining notes are on the crystal's structure and ground state.", "r²SCAN leaves the 4f electron of trivalent Ce at the Fermi level, which can make an insulator a metal. A partly filled 4f shell has several states in r²SCAN, and a calculation can end in one that is up to 0.1 eV per atom above the lowest. r²SCAN puts the magnetic metals Cr, Fe and Co too low in energy beside many of their compounds, so one that has been made can seem unstable, most of all where that element is among its competing phases.", "r²SCAN can give a metal moments that are too large, or that the real one lacks, and can choose the wrong order."], "caution": "Some of these results are doubtful; see the notes after them.", "structure": {"cell": {"a": 5.088, "c": 12.478}, "sites": [["Ce", "1a", 0, 0, 0], ["Ce", "1b", 0, 0, 0.5], ["Ce", "2e", 0, 0, 0.2607], ["Co", "2c", "1/3", "2/3", 0], ["Co", "6i", 0.5, 0, 0.1564], ["Co", "6i", 0.5, 0, 0.3851], ["B", "2d", "1/3", "2/3", 0.5], ["B", "4h", "1/3", "2/3", 0.2696]], "relaxed_in": "r²SCAN", "starting_structure": "a measured one from the Crystallography Open Database"}, "values": {"log_moment_slope_with_log_volume": 1.8, "hydrostatic_bulk_modulus_GPa": 187}, "ground_state": {"method": "r²SCAN", "program": "dft", "energy_above_hull_meV_per_atom": 12, "magnetic_order": "ferrimagnetic"}, "notes_on_the_results": {"notes": ["With 2% less and more volume (steps of 0.02 in ln V), and the shape and atoms relaxed, in the same magnetic order, the pressure changes by +3.90 and −3.56 GPa, which is a bulk modulus of 187 GPa. Each 1% of volume changes a by 0.35% and c by 0.30%.", "The integral of the spin density's size, which is 0.74 μB per atom, changes by −3.62% when squeezed and by +3.59% when stretched, so d ln m/d ln V is 1.80. The net moment changes by −0.046 and +0.044 μB per formula unit.", "Its elastic constants didn't settle whether the structure is mechanically stable, and these results are for it with its symmetry kept."]}, "run_times": {"this_property": ["r²SCAN relaxation in a fixed cell, 5 runs (24 atoms, 400 k-points, spin-polarised): from 3.0 min (2 steps) to 7.9 min (3 steps) on 16 vCPUs (Intel Xeon), summing to 31 min."]}}